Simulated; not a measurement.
{"formula": "CaLaTiO4", "space_group": "Aem2", "property": "magnetic ground state among collinear orders", "method": {"name": "r²SCAN+U (U = 1.4 eV on Ti)", "program": "dft", "known_error": "On oxides and halides with a U in our tests, it told rightly whether a magnet has a net moment or is an antiferromagnet in 158 of 184, missed measured ordered moments by 0.3 μB on average, and gave an order to 10 of 11 that really have none. Its competing phases and elements may have used any of our builds. Put on one zero, their energies agreed within 0.13 meV per atom in nine of ten, but about one magnetic run in fifty ended in another state."}, "notes": ["The moments are spins alone, and a site's is that within a sphere whose radius is about 0.4 of its atom's shortest bond.", "A U can give moments to a compound with one d electron that really has none, as it does the metal SrVO₃, and VO₂, whose ions really pair.", "With a U, an order of the d orbitals can distort a crystal far more than it really does."], "caution": "Some of these results are doubtful; see the notes after them.", "structure": {"cell": {"a": 5.577, "b": 5.606, "c": 12.089}, "sites": [["Ca", "4c", 0.2267, 0.25, 0], ["La", "4c", 0.2657, 0.25, 0.2859], ["Ti", "4c", 0.2523, 0.25, 0.6361], ["O", "4a", 0, 0, 0.1609], ["O", "4b", 0.5, 0, 0.1214], ["O", "4c", 0.1869, 0.25, 0.4692], ["O", "4c", 0.3046, 0.25, 0.8144]], "relaxed_in": "r²SCAN+U (U = 1.4 eV on Ti)", "starting_structure": "a calculated one from the Alexandria database"}, "values": {"magnetic_order": "antiferromagnetic", "kind_of_order_is_decided_in_this_method": true, "net_moment_μB_per_formula_unit": 0.0, "site_moments_μB": {"Ti": [0.63, -0.63]}, "list_of_orders_from_another_structure_or_filling": [{"order": "spins opposed in all of the Ti–Ti pairs at 3.91 Å, all at 6.72 Å and none at 6.76 Å", "energy_meV_per_magnetic_atom": -14.3}, {"order": "spins opposed in all of the Ti–Ti pairs at 3.91 Å, half at 6.72 Å and half at 6.76 Å", "energy_meV_per_magnetic_atom": -12.9}, {"order": "spins opposed in all of the Ti–Ti pairs at 3.91 Å, none at 6.72 Å and all at 6.76 Å", "energy_meV_per_magnetic_atom": -11.5}, {"order": "the ground state's order (spins opposed in half of the Ti–Ti pairs at 3.91 Å, half at 6.72 Å and all at 6.76 Å)", "energy_meV_per_magnetic_atom": -9.9}, {"order": "parallel spins", "energy_meV_per_magnetic_atom": 0}]}, "ground_state": {"method": "r²SCAN+U", "program": "dft", "energy_above_hull_meV_per_atom": 77}, "notes_on_the_results": {"notes": ["By their coarse meshes of k-points, the list's energies can be several meV off.", "The runs in the list of orders had another structure, spin state or filling of the orbitals than the ground state, so their energies don't measure the coupling of its spins.", "The crystal's relaxation began in space group I4mm with 7 atoms in the primitive cell, and didn't keep that symmetry.", "Spins are parallel out to 3.94 Å, and opposed in all of the Ti–Ti pairs at 3.97 Å and in all at 5.58 Å. The spins form (102) layers 2.1 Å apart, two up and two down. In the usual tetragonal axes of the undistorted crystal, they are (114) layers. The pairs that O bridges at over 140° are Ti–O–Ti at 3.94 Å (170°), all parallel; and Ti–O–Ti at 3.97 Å (163°), all opposed.", "This is the lowest state found from 11 collinear starts. The list's distances and energies, per Ti, are from rougher runs with fewer k-points, on the structure to which parallel spins first relaxed. With the two compared states relaxed and with the full k-points, this state lies 46 meV per Ti below parallel spins. The order that is lowest in the list ends 120 meV per Ti above this one. It seems to lack the change of structure that this one has. So that difference may be no coupling of the spins, and the pattern of the opposed spins is in doubt. The list leaves out further states, from −9.8 up. In the list, the state at 0 is a metal.", "This order ends lower than in the list, after a relaxation that strains the crystal by up to 2.9% and shifts atoms by up to 0.34 Å.", "Parallel spins gain 90 meV per Ti by a distortion that changes the crystal's symmetry, to which an opposed order led, and the comparison allows for that.", "The electrons with a U may settle in several states, and this is the lowest that a search found in this cell. The orbitals with a U have less symmetry than the starting structure, and the atoms were free to follow. A run that starts from free atoms' orbitals, with high parallel spins, ends instead in a metal. That lies 4 meV per atom above the lowest state that a search of the orbitals finds, with both on a starting guess that a learned potential had relaxed and DFT hadn't."]}}